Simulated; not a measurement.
{"formula": "MgTi2CrIr2Al2", "space_group": "P-4m2", "property": "relaxed structure and formation energy", "method": {"name": "r²SCAN", "program": "dft", "known_error": "On magnetic metals in our tests, it missed measured formation enthalpies by 0.08 eV per atom and volumes by 2% on average. Its competing phases and elements may have used any of our builds. Put on one zero, their energies agreed within 0.13 meV per atom in nine of ten, but about one magnetic run in fifty ended in another state."}, "notes": ["A learned potential took the relaxation's first steps, and DFT finished it. No distortion of lower symmetry was looked for, except any that an order of spins or orbitals brings, so the crystal may be unstable against one.", "The values with spin–orbit coupling rest on a further run, with no atom moved and the spins started along c. All the others leave it out.", "The hull is built from a list of measured and predicted phases of these elements, in the same method. Most of those were relaxed by a learned potential and then loosely by DFT, which in a few left the potential's cell as it was.", "In our tests the cohesive energies of 22 transition metals missed by 0.4 eV per atom on average, and a compound carries its elements' errors in proportion.", "The states at the Fermi level are averaged over about 0.1 eV.", "A label such as Ir1 counts that element's sites, in the structure's order.", "Our list of phases has no other structure of this formula, so none was compared.", "r²SCAN puts the magnetic metals Cr, Fe and Co too low in energy beside many of their compounds, so one that has been made can seem unstable, most of all where that element is among its competing phases. In our tests, the formation energies of CoSb, Co₂P, Zr₂Co, HfCo₂, FeGe, FeSi and Cr₃Si lay about 0.1 to 0.2 eV per atom above measured ones, but those of Pt's alloys with Cr or Fe (CrPt₃, FePt, FePt₃ and Fe₃Pt) lay about as far below.", "r²SCAN can give a metal moments that are too large, or that the real one lacks, and can choose the wrong order."], "caution": "Some of these results are doubtful; see the notes after them.", "values": {"formation_energy_eV_per_atom": -0.697, "energy_above_hull_meV_per_atom": 33, "cohesive_energy_eV_per_atom": 5.2, "band_gap_eV": 0.0, "states_at_fermi_level_per_eV_per_atom": 0.19, "unenhanced_sommerfeld_coefficient_mJ_per_K2_per_mol_of_atoms": 0.44, "density_g_per_cm3": 8.72, "volume_Å3_per_atom": 14.53, "magnetic_order": "ferrimagnetic", "kind_of_order_is_decided_in_this_method": false, "net_moment_μB_per_formula_unit": 1.0, "formation_energy_with_spin_orbit_eV_per_atom": -0.692, "band_gap_with_spin_orbit_eV": 0.0, "states_at_fermi_level_with_spin_orbit_per_eV_per_atom": 0.2, "dimensions_of_bonding": 3, "is_polar": false, "nearest_neighbours_Å": {"Ti–Cr": 2.63, "Ti–Ir": 2.63, "Cr–Al": 2.64, "Ir–Al": 2.64, "Mg–Al": 2.68}, "neighbours": {"Mg": "4 Al at 2.68 Å, 4 Ti at 2.70 Å and 6 Ir (4 at 3.06 and 2 at 3.09 Å)", "Ti": "2 Cr at 2.63 Å, 4 Ir (2 at 2.63 and 2 at 2.70 Å), 2 Mg at 2.70 Å and 5 Al (1 at 3.00 and 4 at 3.06 Å)", "Cr": "4 Ti at 2.63 Å, 4 Al at 2.64 Å and 6 Ir (4 at 3.06 and 2 at 3.09 Å)", "Ir1": "4 Al at 2.68 Å, 4 Ti at 2.70 Å, 4 Mg at 3.06 Å and 2 Cr at 3.09 Å", "Ir2": "4 Ti at 2.63 Å, 4 Al at 2.64 Å, 4 Cr at 3.06 Å and 2 Mg at 3.09 Å", "Al": "2 Cr at 2.64 Å, 4 Ir (2 at 2.64 and 2 at 2.68 Å), 2 Mg at 2.68 Å and 5 Ti (1 at 3.00 and 4 at 3.06 Å)"}, "lowest_mixture_of_other_formulas": [{"formula": "Ti13Ir8Al9", "space_group": "R3m", "share_of_atoms": 0.509, "formation_energy_eV_per_atom": -0.921, "structure_is_by_analogy": true}, {"formula": "Mg2IrAl", "space_group": "P6_3/mmc", "share_of_atoms": 0.25, "formation_energy_eV_per_atom": -0.562, "structure_is_from": "Alexandria"}, {"formula": "Cr", "share_of_atoms": 0.125}, {"formula": "Ir2TiAl", "space_group": "I4/mmm", "share_of_atoms": 0.093, "formation_energy_eV_per_atom": -1.078, "structure_is_from": "OQMD"}, {"formula": "Ti8Ir7Al15", "space_group": "Imm2", "share_of_atoms": 0.023, "formation_energy_eV_per_atom": -0.896, "structure_is_by_analogy": true}], "energy_above_that_mixture_meV_per_atom": 33}, "structure": {"cell": {"a": 4.334, "c": 6.189}, "sites": [["Mg", "1a", 0, 0, 0], ["Ti", "2g", 0, 0.5, 0.2591], ["Cr", "1c", 0.5, 0.5, 0.5], ["Ir", "1b", 0.5, 0.5, 0], ["Ir", "1d", 0, 0, 0.5], ["Al", "2g", 0, 0.5, 0.7443]], "relaxed_in": "r²SCAN", "before_relaxation": {"source": "a calculated one from the Open Quantum Materials Database", "space_group": "P-4m2", "cell": {"a": 4.35, "c": 6.198}, "sites": [["Mg", "1a", 0, 0, 0], ["Ti", "2g", 0, 0.5, 0.2643], ["Cr", "1c", 0.5, 0.5, 0.5], ["Ir", "1b", 0.5, 0.5, 0], ["Ir", "1d", 0, 0, 0.5], ["Al", "2g", 0, 0.5, 0.742]]}}, "notes_on_the_results": {"notes": ["The formation energy is relative to hcp Mg, ω-Ti (lower in r²SCAN than its usual form), antiferromagnetic bcc Cr, fcc Ir and fcc Al.", "The magnetic order is undecided, since the runs disagree on how the lowest states rank.", "In its magnetic order, a distortion shifts atoms by up to 0.07 Å, which is averaged out in the structure that is given.", "It has no gap, as the valence and conduction bands overlap, by at least 0.36 eV.", "With spin–orbit coupling it has no gap, as the valence and conduction bands, of both spins together, overlap by at least 0.35 eV. Without it there is none, as they overlap by at least 0.36 eV. The two overlaps come from different k-points, so a change in them needn't all be the coupling's."]}, "run_times": {"relaxation_and_ground_state": ["The learned potential PET-OMat, first guess at the structure, which DFT may not use (8 atoms): 8 s on 4 vCPUs (Intel Xeon).", "r²SCAN single point, 16 runs: from 10 s (8 atoms, 72 k-points, spin-polarised) to 56 s (8 atoms, 720 k-points, spin-polarised) on 4 vCPUs (AMD EPYC), summing to 7.0 min.", "r²SCAN single point, 9 runs (spin-polarised): from 12 s (16 atoms, 200 k-points, light settings) to 45 s (16 atoms, 432 k-points) on 16 vCPUs (AMD EPYC), summing to 4.0 min.", "r²SCAN relaxation, 7 runs (spin-polarised): from 15 s (8 atoms, 360 k-points, 5 steps) to 42 s (16 atoms, 180 k-points, 6 steps) on 16 vCPUs (AMD EPYC), summing to 3.0 min.", "r²SCAN single point with band energies, 4 runs (16 atoms, 432 k-points, spin-polarised): from 43 s (bands at 15 k-points) to 65 s (bands at 176 k-points) on 16 vCPUs (AMD EPYC), summing to 3.4 min.", "r²SCAN single point with density of states (16 atoms, 105 k-points, 840-point k-mesh for the density of states, spin-polarised): 40 s on 16 vCPUs (AMD EPYC).", "r²SCAN+SOC single point with density of states (16 atoms, 105 k-points, 840-point k-mesh for the density of states): 1.8 min on 16 vCPUs (AMD EPYC).", "r²SCAN+SOC single point with band energies (16 atoms, 105 k-points, bands at 19 k-points): 44 s on 16 vCPUs (AMD EPYC).", "Together these used 4.1 vCPU-hours."]}}